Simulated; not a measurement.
{"material": "amorphous Si₈₆B₁₄ oxide", "nominal_atomic_percent": {"B": 4.78, "O": 65.87, "Si": 29.35}, "how_its_cells_were_made": "The learned potential PET-MAD-S 1.6 cooled 6 melts of about 99 atoms (starting temperature 4400 to 4500 K) at 120 K/ps, with its pressure corrected to DFT's, to 45% of their starting temperature, and then to 300 K in a few ps. VASP, in r²SCAN+rVV10 without spin, then relaxed each glass's atoms and volume at 0 K. Springs kept the hot anions from pairing. So fast a quench leaves more disorder than a real glass has, and the composition may really crystallise or unmix.", "cell": "Number 3 of 6. One cell's values scatter about the glass's.", "atoms_in_the_cell": {"B": 4, "O": 66, "Si": 30}, "structure": {"method": "A learned potential's quench, last relaxed in r²SCAN+rVV10 by our DFT code.", "cubic_cell_side_angstrom": 11.359, "positions_angstrom": {"B": [[3.87, 2.53, 5.44], [2.91, 5.73, 1.29], [7.95, 6.63, 6.54], [5.43, 8.13, 9.79]], "O": [[1.96, 9.05, 0.08], [7.9, 1.86, 10.11], [10.17, 0.65, 10.66], [3.99, 10.13, 1.24], [2.92, 4.63, 2.12], [1.53, 2.95, 9.22], [0.41, 8.9, 2.36], [6.19, 4.91, 8.94], [4.55, 0.1, 7.66], [6.36, 11.17, 9.42], [8.45, 6.04, 9.57], [0.54, 9.59, 4.92], [9.61, 9.12, 3.93], [9.71, 9.87, 9.09], [2.03, 0.28, 0.32], [3.64, 4.53, 9.55], [2.81, 2.78, 0.12], [7.13, 9.34, 4.54], [5.64, 5.7, 2.64], [6.26, 8.66, 10.75], [3.48, 3.49, 4.56], [5.28, 4.64, 0.15], [8.53, 0.48, 7.91], [8.89, 9.61, 6.51], [10.83, 9.73, 0.13], [7.11, 8.99, 1.88], [8.19, 5.3, 6.96], [10.78, 2.54, 4.04], [1.09, 8.79, 7.36], [0.2, 5.05, 10.07], [1.12, 1.96, 2.09], [1.36, 6.1, 6.67], [3.97, 1.21, 5.05], [2.29, 5.69, 0.09], [3.06, 10.58, 3.7], [7.13, 7.18, 7.53], [7.06, 6.32, 0.5], [4.16, 2.77, 6.75], [10.2, 2.95, 9.59], [8.45, 7.25, 5.45], [8.25, 10.4, 11.3], [10.65, 6.74, 7.56], [3.51, 6.09, 4.16], [9.46, 5.34, 0.46], [0.22, 7.21, 0.27], [2.27, 10.85, 6.31], [11.01, 10.97, 7.06], [1.47, 7.11, 9.25], [1.16, 4.57, 3.93], [4.01, 2.02, 9.26], [9.99, 4.54, 2.77], [3.54, 6.89, 1.67], [9.49, 2.72, 0.79], [3.71, 1.23, 2.1], [8.78, 7.97, 11.36], [7.5, 4.09, 1.75], [5.09, 8.19, 3.41], [11.23, 4.08, 7.57], [5.6, 10.81, 3.09], [10.95, 11.33, 3.14], [6.35, 1.98, 7.97], [1.45, 1.15, 4.57], [4.89, 6.88, 9.94], [3.74, 10.57, 10.03], [10.49, 5.02, 5.3], [5.1, 8.91, 8.71]], "Si": [[0.36, 1.38, 3.41], [9.42, 2.06, 10.66], [6.25, 9.32, 3.2], [8.5, 6.41, 11.13], [4.11, 11.07, 2.55], [0.52, 8.72, 0.75], [4.75, 1.72, 7.85], [2.98, 3.08, 9.9], [4.47, 6.77, 3.02], [1.07, 6.29, 10.59], [7.53, 9.0, 0.32], [2.41, 1.62, 1.16], [7.31, 1.02, 8.85], [2.76, 4.68, 3.76], [7.43, 5.76, 8.36], [0.85, 10.07, 6.43], [10.96, 4.16, 4.01], [2.71, 0.22, 4.94], [9.52, 10.58, 7.64], [2.93, 10.33, 0.03], [9.73, 10.46, 10.61], [9.12, 4.14, 1.48], [0.13, 3.75, 9.12], [0.86, 7.26, 7.76], [8.55, 8.85, 5.12], [6.34, 5.13, 1.3], [4.94, 10.52, 8.94], [11.19, 5.42, 6.69], [5.0, 5.27, 10.01], [11.06, 9.74, 3.55]]}}, "density": {"method": "The volume that VASP's r²SCAN+rVV10 gave after the learned potential's quench.", "known_error": "It was 4% from the measured density (root mean square) in 45 oxide glasses and dense films.", "g_per_cm3": 2.2}, "thermal_conductivity": {"method": "Calculated by the harmonic theory of Allen and Feldman, in r²SCAN+rVV10 without spin, by our plane-wave PAW DFT code. That relaxed the cell's atoms again at its volume, to 0.003 eV/Å, and found its force constants by perturbation theory, at 500 eV and Γ. They were interpolated to 4×4×4 wavevectors, with the long-ranged forces of the Born charges. A mode's diffusivity sums its couplings to the others by the heat flux, and we gave that sum's delta function a Gaussian's standard deviation of 1.6 meV, which is four spacings of the lower half of the modes. The modes have Bose–Einstein statistics, and the structure is frozen at every temperature. Anharmonicity, the long free paths of sound waves, any electrons' heat and a film's interfaces are left out.", "known_error": "It usually reads low, and it failed its check on films. For about 55 bulk oxide glasses at room temperature, it gave a median 0.8 of the measured value, and 0.65 to 1.1 for eight in ten. About a quarter of those were measured as diffusivities, which we multiplied by our own heat capacities. For 19 oxide and nitride films the median was 0.8 too, but that range was 0.5 to 1.6, and it predicted the changes between one laboratory's films no better than assuming none. In–Zn and In–Ga–Zn oxides read 0.45 to 0.75, and no oxide of Hf or Zr could be checked. Other temperatures are nearly unchecked, and the cold values can be much lower still, as Si₃N₄'s was at 100 K.", "at_300_k_w_per_m_k": 0.839, "along_x_y_and_z_at_300_k_w_per_m_k": [0.75, 0.802, 0.965], "by_temperature_w_per_m_k": {"100 K": 0.419, "150 K": 0.579, "200 K": 0.692, "250 K": 0.775, "300 K": 0.839, "400 K": 0.928, "500 K": 0.985, "600 K": 1.02}}, "dielectric_response": {"method": "Perturbation theory in r²SCAN+rVV10 by our DFT code, on a shifted 2×2×2 mesh, with the ions' part from the harmonic modes at Γ. One soft mode can dominate that part in a cell.", "known_error": "These weren't themselves checked against measurements. In 356 oxide cells both constants were a median 2% above those of a method in VASP, whose static constant erred by about 25% against measured oxides. That one was 1.6 to 1.8 times too high for five of nine films with much La or Zr, and only 0.4 to 0.6 of the four highest measured constants, those of Nb₂O₅, SrTa₂O₆, LaLuO₃ and a bismuth borate.", "electronic_dielectric_constant": 2.14, "static_dielectric_constant": 3.71, "mean_born_charges_e": {"B": 2.15, "O": -1.57, "Si": 3.18}}, "run_times": ["r²SCAN+rVV10 relaxation, perturbation theory with a field and Allen–Feldman sums in our DFT code (100 atoms): 399 s on 16 vCPUs (AMD EPYC)."]}